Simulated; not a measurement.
{"subject": "Ge with Bi on 1.85% of the Ge sites (8.1×10²⁰ cm⁻³)", "series": ["Dopants on 1.85% of the Ge sites of Ge (8.1×10²⁰ cm⁻³)", "Bi in Ge"], "host": {"name": "Ge", "space_group": "Fd-3m", "conventional_vectors_ang": {"a": [5.676, 0.0, 0.0], "b": [0.0, 5.676, 0.0], "c": [0.0, 0.0, 5.676]}, "about": "Its lattice was relaxed beforehand in our DFT code, with r²SCAN. Its conduction edge is taken at L, whose valleys hold nearly all of its electrons, though at this lattice most of these methods put the valley at Γ a little lower.", "conduction_edge_at": "L", "valence_edge_at": "Γ"}, "cell": {"about": "One neutral dopant in a periodic cell with the undoped lattice, so the dopants form an ordered array, all of them substitutional, with no pairs, clusters or compensating defects. It doesn't show whether so much can be dissolved, or how much of it would be active in a real sample. In particular, one neutral dopant can't form a negative DX centre by taking another's electron.", "formula": "Ge53Bi", "nearest_dopants_apart_ang": 12.0, "vectors_ang": [[0.0, 8.515, 8.515], [8.515, 0.0, 8.515], [8.515, 8.515, 0.0]]}, "structure": {"method": "r²SCAN in VASP 6.6.1 (our patched build), on a k-mesh of 3×3×3, through Γ, with our own optimiser. PBEsol first relaxed 6 starts with no symmetry in a cell of 64 atoms: the dopant on its site, with its neighbours moved out or in, with a bond broken in either of two ways, and shaken. r²SCAN then relaxed the lowest few there, each with the symmetry that it nearly had, and the best once more with no symmetry and a bond stretched. The lowest, and up to three others that might be lower at this concentration, were then relaxed in this cell. A form with less symmetry is taken only if it's lower by about 0.03 eV. In r²SCAN, a dopant whose valence differs from the replaced atom's began with a moment, and unless one is given lost it, or was lower without it. A hybrid's own relaxation, which wasn't run, might trap a carrier that this leaves free.", "site": "Ge site, beside 4 Ge", "point_group": "-43m", "keeps_the_site's_symmetry": true, "dopant's_move_ang": 0.0, "bonds_ang": ["Ge 2.681", "Ge 2.681", "Ge 2.681", "Ge 2.681"], "the_replaced_atom's_bonds_ang": ["Ge 2.458", "Ge 2.458", "Ge 2.458", "Ge 2.458"], "atoms_near_the_dopant_ang": ["Bi 0.000 0.000 0.000", "Ge -1.548 1.548 1.548", "Ge 1.548 -1.548 1.548", "Ge -1.548 -1.548 -1.548", "Ge 1.548 1.548 -1.548", "Ge 2.866 2.866 0.017", "Ge -2.866 -2.866 0.017", "Ge 2.866 0.017 2.866", "Ge -0.017 -2.866 2.866", "Ge -2.866 0.017 -2.866", "Ge -0.017 2.866 -2.866", "Ge 0.017 2.866 2.866", "Ge -2.866 -0.017 2.866", "Ge -2.866 2.866 -0.017", "Ge 0.017 -2.866 -2.866", "Ge 2.866 -0.017 -2.866", "Ge 2.866 -2.866 -0.017"]}, "lattice_strain": {"method": "r²SCAN in VASP 6.6.1 (our patched build): the doped cell's stress, less the undoped cell's and corrected for the plane waves' cutoff and the forces left on its atoms, over the host's stiffness. This is the strain that would free the cell, to first order, averaged over the dopant's orientations. It includes the free carriers' own effect. The bands below are at the undoped lattice, and the gap's further change is the undoped host's under this strain, in r²SCAN.", "known_error": "Against measured lattices, for 17 dopants in Si, Ge, diamond, GaAs, GaSb and two oxides, the median error in the strain over the dopants' density was 0.25 Å³, or 9%, with every sign right, which passed our check. In those oxides, Nb's in SrTiO₃ was 1% too large, and Sn's in In₂O₃ 37% too small. It has no layered host. ", "mean_linear_strain_percent": 0.614, "linear_strain_over_the_dopants'_density_ang3": 7.58, "gap's_further_change_eV": -0.062}, "bands": {"method": "Each method is a self-consistent run in VASP 6.6.1 (our patched build) on the structure above, with a Gaussian smearing of 0.08 eV and no spin–orbit coupling. Our own script unfolds its orbitals by projecting them on the host's Bloch states. A doped cell's band edge is where most of the weight of the host's edge state has gone, so the dopant's own states may lie in the gap beyond it. Where the dopant splits degenerate states, an edge or valley is the mean of those that fold onto one k-point of the cell. Changes are from the same cell with no dopant, and an edge's own shift is against the mean potential at the cores of the host's atoms beyond the dopant's neighbours. A share on an atom is that of the weight within all the atoms' spheres. Carriers count as free where over half of their orbital (or 35%, if that gives a whole number of them) lies on the host's few states nearest the edge, or nearly all on its nearest dozen, and the edge itself holds some. Two filled orbitals that share one such state evenly count as one. The plane waves reach 330 eV, with the PAW files Bi_d_GW and Ge_GW. The undoped host's Fermi surface for that many carriers comes from fine k-meshes of its primitive cell, in the same method, at 0 K, and gives the rigid bands' values. The unfolded band's shift and slope at 4 pairs of k-points then give the values with the dopant, and those with the same carriers in a uniform background in its place. Those points lie away from the array's Bragg planes, on HSE06's surface for the nearest of 0.5, 1, 2 or 3 carriers in the cell. An ordered array also slows an orbital just by mixing in the host's states that it folds nearby, as a random alloy wouldn't. So the slope is divided by that which the same mixture of up to 14 of the nearest would have in the rigid bands. The Fermi level and the edges keep the array's repulsion between those states, except among nearly level ones, whose mean is taken. The optical mass is ne²/ε₀ωp², with ωp unscreened, so a measured plasma edge lies lower by about √ε∞. It has no enhancement by phonons. None of these functionals has the carriers' dynamical screening, which narrows a real doped crystal's gap, and only the hybrid has part of their exchange. The absorption edge is the lowest vertical transition that the carriers don't block, whether or not it's allowed, with no excitons or band tails. The band that holds no carriers is taken to shift as its edge does.", "known_error": "The masses missed our check against measured plasma energies: for 10 pairs of host and dopant, HSE06's median error was 32%, and the meta-GGAs' 19 to 34%. In HSE06, Mo in In₂O₃ got no mass, and counts as a miss. P in Ge was within 1%, Sn in In₂O₃ about 10% too light, C in GaAs 45% too heavy, and Nb in SrTiO₃ 65% too light. Two labs' masses for Al in ZnO themselves differ by a factor of 1.8. The rise of the absorption edge, or of the Fermi level over the valence edge, missed our check: for 10 donors in oxides and GaN, HSE06's was always above the measured one, by a median of 0.24 eV, or 82%, and the meta-GGAs' by 0.23 to 0.29 eV. It had the right order in 39 of the 41 pairs of one lab's samples that differ by over 0.05 eV. The gap's narrowing by carriers missed our check: for Si in β-Ga₂O₃ and Zn in GaAs, HSE06 gave only about 12% of that inferred from measurements, and the meta-GGAs about 5%. In our tests on F in ZnO and Al in Si, a cutoff of 620 eV with finer grids moved the meta-GGAs' change of gap, Fermi level and mass by at most 1%. For Al in 54 atoms of Si, a finer k-mesh moved HSE06's by 3%, 1% and under 1%. The array's shape matters. For 147 dopants in two shapes of cell, scaled to one concentration, r²SCAN's change of gap differed by a median of 0.012 eV (28% of it), and for one in ten by over 0.04 eV, or more than its own size. Between two shapes of cell, for 120 donors and acceptors in r²SCAN, the dopant's effect on the Fermi level differed by a median of 0.006 eV (2% of its depth), and for one in ten by over 0.04 eV (9%). Its effect on the mass differed by under 4% of the mass for nine in ten. ", "HSE06, a screened hybrid": {"k_mesh": "2×2×2, through Γ", "spin": "It was run without spin.", "outcome": "Each dopant gives 1 free electron to the host's conduction band, or 8.1×10²⁰ cm⁻³.", "undoped_gap_eV": 0.752, "gap_change_eV": -0.073, "conduction_edge": {"shift_eV": -0.114, "weight_kept_percent": 96, "on_the_dopant_percent": 3.9}, "valence_edge": {"shift_eV": -0.042, "weight_kept_percent": 99, "on_the_dopant_percent": 3.1}, "next_valleys": [{"band": "conduction", "at": "Γ", "from_the_edge_when_undoped_eV": -0.035, "change_eV": null}, {"band": "conduction", "at": "0.81 of the way from Γ to X", "from_the_edge_when_undoped_eV": 0.318, "change_eV": -0.01}], "free_electrons": {"with_the_dopant": {"fermi_level_above_the_conduction_edge_eV": 0.437, "fermi_level_above_the_valence_edge_eV": 1.116, "absorption_edge's_rise_eV": 0.415, "optical_mass_in_electron_masses": 0.176, "unscreened_plasma_energy_eV": 2.52}, "undoped_in_a_uniform_background": {"gap_change_eV": -0.035, "fermi_level_above_the_conduction_edge_eV": 0.435, "absorption_edge's_rise_eV": 0.451, "optical_mass_in_electron_masses": 0.173, "unscreened_plasma_energy_eV": 2.54}, "undoped_with_rigid_bands": {"fermi_level_above_the_conduction_edge_eV": 0.428, "absorption_edge's_rise_eV": 0.479, "optical_mass_in_electron_masses": 0.175, "unscreened_plasma_energy_eV": 2.53, "states_at_the_fermi_level_per_eV_cm3": 5e+21}}, "band_at_the_fermi_surface": {"slope_over_the_undoped_band's": 0.99, "at_each_pair_of_k_points": [0.99, 0.96, 1.0, 1.0], "with_only_the_seven_nearest_put_down_to_the_array": 0.98, "with_the_array's_own_slowing": 0.93, "weight_kept_percent": 92, "on_the_dopant_percent": 5.4, "mostly_in_its_shell": "s", "on_the_replaced_atom_when_undoped_percent": 1.9}, "notes": ["In this method the undoped conduction band has another state 0.03 eV further into the gap than the edge that is followed, and so a narrower gap than is given."]}, "r²SCAN, a meta-GGA": {"k_mesh": "6×6×6, through Γ", "spin": "It was run without spin.", "outcome": "Each dopant gives 1 free electron to the host's conduction band, or 8.1×10²⁰ cm⁻³.", "undoped_gap_eV": 0.448, "gap_change_eV": -0.043, "conduction_edge": {"shift_eV": -0.082, "weight_kept_percent": 97, "on_the_dopant_percent": 3.6}, "valence_edge": {"shift_eV": -0.039, "weight_kept_percent": 99, "on_the_dopant_percent": 3.0}, "next_valleys": [{"band": "conduction", "at": "Γ", "from_the_edge_when_undoped_eV": -0.062, "change_eV": -0.024}, {"band": "conduction", "at": "0.81 of the way from Γ to X", "from_the_edge_when_undoped_eV": 0.346, "change_eV": -0.025}], "free_electrons": {"with_the_dopant": {"fermi_level_above_the_conduction_edge_eV": 0.433, "fermi_level_above_the_valence_edge_eV": 0.838, "absorption_edge's_rise_eV": 0.467, "optical_mass_in_electron_masses": 0.177, "unscreened_plasma_energy_eV": 2.51}, "undoped_in_a_uniform_background": {"gap_change_eV": -0.008, "fermi_level_above_the_conduction_edge_eV": 0.432, "absorption_edge's_rise_eV": 0.501, "optical_mass_in_electron_masses": 0.174, "unscreened_plasma_energy_eV": 2.53}, "undoped_with_rigid_bands": {"fermi_level_above_the_conduction_edge_eV": 0.436, "absorption_edge's_rise_eV": 0.513, "optical_mass_in_electron_masses": 0.175, "unscreened_plasma_energy_eV": 2.53, "states_at_the_fermi_level_per_eV_cm3": 5e+21}, "rigid_bands'_change_with_spin_orbit_coupling": {"fermi_level's_depth_eV": 0.0, "optical_mass_percent": 0}}, "band_at_the_fermi_surface": {"slope_over_the_undoped_band's": 0.98, "at_each_pair_of_k_points": [0.98, 0.96, 0.99, 0.99], "with_only_the_seven_nearest_put_down_to_the_array": 0.98, "with_the_array's_own_slowing": 0.93, "weight_kept_percent": 92, "on_the_dopant_percent": 5.1, "mostly_in_its_shell": "s", "on_the_replaced_atom_when_undoped_percent": 1.9}, "notes": ["In this method the undoped conduction band has another state 0.06 eV further into the gap than the edge that is followed, and so a narrower gap than is given."]}, "TASK, a meta-GGA made for band gaps": {"k_mesh": "6×6×6, through Γ", "spin": "It was run without spin.", "outcome": "Each dopant gives 1 free electron to the host's conduction band, or 8.1×10²⁰ cm⁻³.", "undoped_gap_eV": 0.785, "gap_change_eV": -0.065, "conduction_edge": {"shift_eV": -0.102, "weight_kept_percent": 95, "on_the_dopant_percent": 4.0}, "valence_edge": {"shift_eV": -0.037, "weight_kept_percent": 99, "on_the_dopant_percent": 3.0}, "next_valleys": [{"band": "conduction", "at": "Γ", "from_the_edge_when_undoped_eV": -0.077, "change_eV": null}, {"band": "conduction", "at": "0.81 of the way from Γ to X", "from_the_edge_when_undoped_eV": 0.439, "change_eV": null}], "free_electrons": {"with_the_dopant": {"fermi_level_above_the_conduction_edge_eV": 0.445, "fermi_level_above_the_valence_edge_eV": 1.165, "absorption_edge's_rise_eV": 0.482, "optical_mass_in_electron_masses": 0.175, "unscreened_plasma_energy_eV": 2.53}, "undoped_in_a_uniform_background": {"gap_change_eV": -0.014, "fermi_level_above_the_conduction_edge_eV": 0.451, "absorption_edge's_rise_eV": 0.539, "optical_mass_in_electron_masses": 0.169, "unscreened_plasma_energy_eV": 2.57}, "undoped_with_rigid_bands": {"fermi_level_above_the_conduction_edge_eV": 0.458, "absorption_edge's_rise_eV": 0.559, "optical_mass_in_electron_masses": 0.17, "unscreened_plasma_energy_eV": 2.56, "states_at_the_fermi_level_per_eV_cm3": 3.9e+21}}, "band_at_the_fermi_surface": {"slope_over_the_undoped_band's": 0.97, "at_each_pair_of_k_points": [0.96, 0.94, 0.98, 0.98], "with_only_the_seven_nearest_put_down_to_the_array": 0.96, "with_the_array's_own_slowing": 0.93, "weight_kept_percent": 85, "on_the_dopant_percent": 7.3, "mostly_in_its_shell": "s", "on_the_replaced_atom_when_undoped_percent": 1.9}, "notes": ["In this method the undoped conduction band has another state 0.08 eV further into the gap than the edge that is followed, and so a narrower gap than is given."]}, "LAK, a meta-GGA made for gaps and bonding": {"k_mesh": "6×6×6, through Γ", "spin": "It was run without spin.", "outcome": "Each dopant gives 1 free electron to the host's conduction band, or 8.1×10²⁰ cm⁻³.", "undoped_gap_eV": 0.754, "gap_change_eV": -0.064, "conduction_edge": {"shift_eV": -0.094, "weight_kept_percent": 95, "on_the_dopant_percent": 4.3}, "valence_edge": {"shift_eV": -0.03, "weight_kept_percent": 99, "on_the_dopant_percent": 3.1}, "next_valleys": [{"band": "conduction", "at": "Γ", "from_the_edge_when_undoped_eV": 0.032, "change_eV": 0.052}, {"band": "conduction", "at": "0.81 of the way from Γ to X", "from_the_edge_when_undoped_eV": 0.3, "change_eV": -0.035}], "free_electrons": {"with_the_dopant": {"fermi_level_above_the_conduction_edge_eV": 0.401, "fermi_level_above_the_valence_edge_eV": 1.091, "absorption_edge's_rise_eV": 0.318, "optical_mass_in_electron_masses": 0.192, "unscreened_plasma_energy_eV": 2.41}, "undoped_in_a_uniform_background": {"gap_change_eV": -0.008, "fermi_level_above_the_conduction_edge_eV": 0.397, "absorption_edge's_rise_eV": 0.37, "optical_mass_in_electron_masses": 0.187, "unscreened_plasma_energy_eV": 2.45}, "undoped_with_rigid_bands": {"fermi_level_above_the_conduction_edge_eV": 0.399, "absorption_edge's_rise_eV": 0.38, "optical_mass_in_electron_masses": 0.187, "unscreened_plasma_energy_eV": 2.44, "states_at_the_fermi_level_per_eV_cm3": 5.4e+21}}, "band_at_the_fermi_surface": {"slope_over_the_undoped_band's": 0.97, "at_each_pair_of_k_points": [0.97, 0.93, 0.99, 0.99], "with_only_the_seven_nearest_put_down_to_the_array": 0.96, "with_the_array's_own_slowing": 0.89, "weight_kept_percent": 89, "on_the_dopant_percent": 6.6, "mostly_in_its_shell": "s", "on_the_replaced_atom_when_undoped_percent": 1.9}}, "agreement": "The methods agree on the number of free carriers. At the undoped lattice the gap narrows in HSE06, r²SCAN, TASK and LAK. Against the rigid bands', the optical mass changes by no more than 8% in HSE06, r²SCAN, TASK and LAK."}, "run_times": ["PBEsol relaxation of a doped cell in VASP, 6 runs (64 atoms): 152 to 335 s each on 8 vCPUs (AMD EPYC, Intel Xeon).", "r²SCAN relaxation of a doped cell in VASP (64 atoms): 499 s on 16 vCPUs (AMD EPYC).", "r²SCAN relaxation of a doped cell in VASP (64 atoms): 1,067 s on 32 vCPUs (Intel Xeon).", "r²SCAN relaxation of a doped cell in VASP (54 atoms): 632 s on 8 vCPUs (AMD EPYC).", "r²SCAN bands of the doped cell in VASP (54 atoms): 521 s on 16 vCPUs (AMD EPYC).", "r²SCAN stress of the doped cell in VASP (54 atoms): 605 s on 16 vCPUs (AMD EPYC).", "r²SCAN stress of the undoped cell in VASP (54 atoms): 548 s on 16 vCPUs (Intel Xeon).", "r²SCAN bands of the undoped cell in VASP (54 atoms): 566 s on 16 vCPUs (AMD EPYC).", "r²SCAN bands of the undoped cell with carriers in a uniform background in VASP (54 atoms): 656 s on 16 vCPUs (AMD EPYC).", "TASK bands of the doped cell in VASP (54 atoms): 824 s on 16 vCPUs (AMD EPYC).", "TASK bands of the undoped cell in VASP (54 atoms): 550 s on 16 vCPUs (AMD EPYC).", "TASK bands of the undoped cell with carriers in a uniform background in VASP (54 atoms): 421 s on 16 vCPUs (Intel Xeon).", "LAK bands of the doped cell in VASP (54 atoms): 523 s on 16 vCPUs (AMD EPYC).", "LAK bands of the undoped cell in VASP (54 atoms): 902 s on 16 vCPUs (AMD EPYC).", "LAK bands of the undoped cell with carriers in a uniform background in VASP (54 atoms): 1,071 s on 16 vCPUs (AMD EPYC).", "HSE06 bands of the doped cell in VASP (54 atoms): 1,836 s on 32 vCPUs (AMD EPYC).", "HSE06 bands of the undoped cell in VASP (54 atoms): 1,651 s on 32 vCPUs (AMD EPYC).", "HSE06 bands of the undoped cell with carriers in a uniform background in VASP (54 atoms): 1,525 s on 32 vCPUs (AMD EPYC)."]}